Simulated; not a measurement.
{"formula": "CsHfPS5", "space_group": "P-1", "property": "relaxed structure and formation energy", "method": {"name": "r²SCAN+rVV10", "program": "dft"}, "notes": ["The values with spin–orbit coupling rest on a further run, with no atom moved. All the others leave it out.", "The hull is built from a list of measured and predicted phases of these elements, in the same method. Most of those were relaxed by a learned potential and then loosely by DFT, which in a few left the potential's cell as it was.", "In our tests the cohesive energies of 22 transition metals missed by 0.4 eV per atom on average, and a compound carries its elements' errors in proportion.", "A label such as S1 counts that element's sites, in the structure's order.", "The formation energy is relative to bcc Cs, hcp Hf, black P (measured enthalpies usually start from red P or else from white P, which lies higher) and orthorhombic S₈.", "Our list of phases has no other structure of this formula, so none was compared.", "The gap in r²SCAN+rVV10 is typically 20 to 30% too narrow, by our tests."], "caution": "Some of these results are doubtful; see the notes after them.", "structure": {"cell": {"a": 6.652, "b": 7.446, "c": 9.2, "alpha": 104.35, "beta": 98.03, "gamma": 91.83}, "sites": [["Cs", "2i", 0.238, 0.1717, 0.4891], ["Hf", "2i", -0.0013, 0.2265, 0.0014], ["P", "2i", 0.218, 0.5903, 0.2697], ["S", "2i", 0.0921, 0.4484, 0.8251], ["S", "2i", 0.1617, 0.9647, 0.8624], ["S", "2i", 0.2581, 0.6652, 0.4937], ["S", "2i", 0.3335, 0.3423, 0.1752], ["S", "2i", 0.3358, 0.7871, 0.1755]], "relaxed_in": "r²SCAN+rVV10", "before_relaxation": {"source": "a guess, made by putting other elements into another crystal's structure, and relaxing or resizing it with learned potentials", "space_group": "P-1", "cell": {"a": 7.174, "b": 7.52, "c": 9.957, "alpha": 110.3, "beta": 100.96, "gamma": 90.66}, "sites": [["Cs", "2i", 0.2296, 0.2283, 0.477], ["Hf", "2i", 0.0002, 0.2266, 0.0013], ["P", "2i", 0.2155, 0.626, 0.2641], ["S", "2i", 0.0767, 0.4225, 0.832], ["S", "2i", 0.1434, 0.9439, 0.8716], ["S", "2i", 0.2626, 0.7297, 0.4807], ["S", "2i", 0.3188, 0.3651, 0.177], ["S", "2i", 0.3189, 0.8054, 0.174]]}}, "values": {"formation_energy_eV_per_atom": -1.218, "energy_above_hull_meV_per_atom": 0, "cohesive_energy_eV_per_atom": 4.52, "band_gap_eV": 2.32, "gap_is_direct": false, "least_direct_gap_eV": 2.44, "density_g_per_cm3": 3.83, "volume_Å3_per_atom": 27.25, "magnetic_order": "none", "formation_energy_with_spin_orbit_eV_per_atom": -1.217, "band_gap_with_spin_orbit_eV": 2.32, "least_direct_gap_with_spin_orbit_eV": 2.44, "dimensions_of_bonding": 3, "is_polar": false, "nearest_neighbours_Å": {"P–S": 1.97, "Hf–S": 2.43, "Cs–S": 3.5}, "neighbours": {"Cs": "10 S at 3.50 to 4.18 Å and 1 Cs at 4.06 Å [1 more S at 4.70 Å]", "Hf": "6 S at 2.43 to 2.70 Å [HfS₆ octahedron, uneven bonds, angles 78 to 102°]", "P": "4 S (1 at 1.97, 2 at 2.06 and 1 at 2.11 Å)", "S1": "1 P at 2.11 Å, 2 Hf at 2.69 and 2.70 Å and 1 Cs at 3.54 Å", "S2": "2 Hf at 2.43 Å (88° apart) and 2 Cs at 3.79 and 4.18 Å", "S3": "1 P at 1.97 Å and 4 Cs at 3.50 to 3.79 Å", "S4": "1 P at 2.06 Å, 1 Hf at 2.54 Å (P–S–Hf 92°) and 1 Cs at 3.55 Å", "S5": "1 P at 2.06 Å, 1 Hf at 2.55 Å (P–S–Hf 91°) and 2 Cs at 3.67 and 3.83 Å"}, "shortest_distances_of_other_pairs_Å": {"Hf–Hf": 3.37, "Cs–P": 4.07}, "lowest_mixture_of_other_formulas": [{"formula": "Cs2P2S6", "space_group": "Immm", "share_of_atoms": 0.625, "formation_energy_eV_per_atom": -0.851, "structure_is_by_analogy": true}, {"formula": "HfS2", "space_group": "P-3m1", "share_of_atoms": 0.375, "formation_energy_eV_per_atom": -1.806}], "energy_above_that_mixture_meV_per_atom": -9}, "notes_on_the_results": {"notes": ["DFT reaches this structure both by itself and after a learned potential has taken the relaxation's first steps. No distortion of lower symmetry was looked for, except any that an order of spins or orbitals brings, so the crystal may be unstable against one.", "The crystal's relaxation moved far from the starting structure.", "Through its 6 S, Hf shares edges with 2 Hf and 2 P. Through its 4 S, P shares edges with 2 Hf. That count leaves out Cs.", "No moments survive from a start with parallel spins.", "The band gap is indirect, from the zone-boundary point k = (0, 0.5, −0.5) to the zone-boundary point k = (0, 0, 0.5). The least direct gap lies at the zone-boundary point k = (0, 0, 0.5). Here k is in the reciprocal axes of the conventional cell."], "on_the_method": {"known_error": "On compounds with a large volume per atom in our tests, it missed measured formation enthalpies by 0.06 eV per atom and volumes by 1.7% on average. Its competing phases and elements may have used any of our builds. Put on one zero, their energies agreed within 0.13 meV per atom in nine of ten, but about one magnetic run in fifty ended in another state."}}, "run_times": {"relaxation_and_ground_state": ["The learned potential PET-MAD, first guess at the structure, which DFT may not use (16 atoms): 12 s on 4 vCPUs (AMD EPYC).", "r²SCAN+rVV10 single point, 3 runs (16 atoms): from 8 s (30 k-points, spin-polarised) to 14 s (96 k-points) on 16 vCPUs, summing to 36 s.", "r²SCAN+rVV10 single point (16 atoms, 18 k-points): 21 s on 4 vCPUs (Intel Xeon).", "r²SCAN+rVV10 relaxation, 4 runs (16 atoms): from 9 s (12 k-points, 7 steps) to 21 s (30 k-points, 8 steps) on 16 vCPUs, summing to 55 s.", "r²SCAN+rVV10 single point with band energies, 3 runs (16 atoms, 24 k-points): from 7 s (bands at 15 k-points) to 25 s (bands at 105 k-points) on 16 vCPUs, summing to 47 s.", "r²SCAN+rVV10+SOC single point with band energies (16 atoms, 18 k-points, bands at 13 k-points): 30 s on 16 vCPUs (Intel Xeon).", "Together these used 47 vCPU-minutes."]}}